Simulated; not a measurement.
{"formula": "Hf2Sb2S7", "space_group": "Imm2", "property": "piezoelectric response", "method": {"name": "r²SCAN+rVV10, from the Berry phases and stresses of strained cells, the Born charges and the vibrations at Γ, at 0 K, with the response to a field in r²SCAN", "program": "dft", "known_error": "In our tests of r²SCAN on three crystals like wurtzite, d₃₃ was 2 to 20% from the measured one, and a soft crystal's coefficients, or those whose electrons' and atoms' parts largely cancel, can be much further off."}, "notes": ["The values leave out spin–orbit coupling.", "The remaining notes are on the crystal's structure and ground state.", "The gap in r²SCAN+rVV10 is typically 20 to 30% too narrow, by our tests."], "caution": "The crystal's structure or ground state is in some doubt; see the notes after the results.", "values": {"largest_longitudinal_e_C_per_m2": null, "largest_longitudinal_d_pC_per_N": null, "largest_shear_d_pC_per_N": null, "size_of_hydrostatic_d_pC_per_N": null, "largest_longitudinal_g_mV_m_per_N": null, "largest_thickness_coupling_k2_percent": null, "largest_shear_thickness_coupling_k2_percent": null, "largest_clamped_film_e31f_C_per_m2": null, "largest_harvesting_figure_GPa": null, "e_C_per_m2": null, "d_pC_per_N": null}, "structure": {"cell": {"a": 3.657, "b": 13.549, "c": 11.287}, "sites": [["Hf", "2a", 0, 0, 0], ["Hf", "2b", 0, 0.5, 0.2073], ["Sb", "4d", 0, 0.2152, 0.4946], ["S", "2a", 0, 0, 0.5453], ["S", "4d", 0, 0.1114, 0.8259], ["S", "4d", 0, 0.3078, 0.1411], ["S", "4d", 0, 0.3897, 0.5859]], "relaxed_in": "r²SCAN+rVV10", "starting_structure": "a calculated one from the Alexandria database"}, "ground_state": {"method": "r²SCAN+rVV10", "program": "dft", "energy_above_hull_meV_per_atom": 116, "magnetic_order": "none"}, "notes_on_the_results": {"notes": ["No reliable coefficients were found. A vibration at Γ is imaginary, at 50i cm⁻¹, so in r²SCAN+rVV10 the crystal would distort, unless zero-point motion or heat holds it. The response to a strain is given only at a minimum. That vibration's kinetic energy is 50% Sb, 32% S and 19% Hf. Moving the atoms along the vibration at 50i cm⁻¹ would lower the space group to Cm.", "The remaining notes are on the crystal's structure and ground state.", "The crystal's relaxation moved far from the starting structure."]}, "run_times": {"this_property": ["r²SCAN+rVV10 finite-difference Γ-point phonons with their ground state (11 atoms, 81 k-points): 2.7 min on 16 vCPUs (Intel Xeon).", "r²SCAN DFPT permittivity and Born charges with their ground state (11 atoms, 81 k-points, further k-points of its own for the field's response): 86 s on 16 vCPUs (Intel Xeon).", "Together these used 66 vCPU-minutes."]}}